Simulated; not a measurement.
{"material": "amorphous SiO₂/largely crystalline HfO₂ with an oxide layer of Ho, at 3.6×10¹⁴ cations/cm²", "family": "thinner and thicker dipole layers between amorphous silica and largely crystalline hafnia", "design": {"dopant": "Ho", "codopant": null, "share": 50, "cations": 4}, "added_cations_1e14_per_cm2": {"Ho": 3.63}, "method": "Learned potentials made this structure. NEP89 quenched the two films, and PET-MAD relaxed them, and then, with every mass set to 25 u, melted the middle of the stack at 5000 K, held it at 3200 K for 4.5 ps, cooled it to 1400 K in 9 ps and then to 100 K, and relaxed it. r²SCAN in our DFT code at 500 eV (PAW, Γ point, dipole correction) then relaxed it for up to 12 steps, towards 0.12 eV/Å. Atoms tagged 0 stayed where the potentials put them, and those tagged 2 moved as one body. The undoped stacks' and crystalline oxides' values were calculated beforehand in our DFT code, with the same PAW files. A threshold shift is the vacuum step of a blank, which is the same stack with a layer of HfO₂, less this stack's. The learned potential is poor for open 4f shells, so it melted Y in place of Ho, and only the DFT relaxation tells the two apart. There Ho is trivalent, with its 4f electrons held in the core, so their levels are left out of the gap. The blank's layer has as many cations as this one. What HSE06 adds to the blank is taken from a blank with eight. No cell was tested for whether bonds still join the silica to the hafnia.", "check_against_measurements": "At this dose the method failed its check. With La, Al and Y, mean shifts from the blank were 0.165 V off, where predicting no shift gives 0.166, though the three came out in the measured order. From the stack with no layer, which wasn't the check's zero, they were 0.05 V off. The measured values were interpolated or scaled from other doses, and the other elements and quantities are unchecked at this one. No measured shift was compared for Ho.", "limits": "There is no silicon channel, gate metal or fixed charge, and the layer was put at the interface by hand. The potentials have no explicit long-range electrostatics. PET-MAD's energies favour large dipoles more than r²SCAN's do, so it probably exaggerates differences between layers. The slab's free faces can set its gap. The melt's height is fixed by an assumed volume for each oxide, which the added thickness mostly repeats.", "note": "This is one small glass. Its step scatters from glass to glass by 0.6 to 1.2 V, depending on the layer, so only the mean of many is a prediction. A state's shares are as our DFT code divides it among the atoms, and another division would give other shares.", "caution": "Some of these results are doubtful; see the notes after them.", "zero_of_the_shifts": "The blank only adds HfO₂ to HfO₂, which should shift nothing, yet its vacuum step lies 0.21 ± 0.05 V from that of the stack with no layer, for an unknown cause. So the zero of these shifts is unsure by about that much, and those from the blank were mostly more negative than the measured ones. This layer's mean shift is negative from the blank and positive from the stack with no layer, so the calculation doesn't show which way it moves a threshold.", "threshold_shift_of_all_cells_V": {"mean": -0.063, "standard_error": 0.062, "cells": 128, "mean_from_the_stack_with_no_layer": 0.15}, "r2SCAN": {"vacuum_step_hafnia_less_silica_eV": -2.203, "slab_gap_eV": 4.021, "highest_filled_state_shares": {"O": 0.95, "Si": 0.02, "Hf": 0.02, "Ho": 0.01}, "lowest_empty_state_shares": {"O": 0.39, "Si": 0.0, "Hf": 0.61, "Ho": 0.0}, "threshold_shift_V": 0.309, "largest_force_left_eV_per_angstrom": 0.066, "dopants": {"Ho": {"effective_coordination_number": 5.28, "oxygen_bond_angstrom": 2.266, "share_of_its_oxygens_on_Si": 0.32, "share_of_its_oxygens_on_Hf": 0.74}}, "Si_O_Si_bridges": 42, "oxygens_on_one_Si": 12, "O_O_bonds": 0}, "structure_from_the_learned_potentials": {"cell_angstrom": [10.5, 10.5, 28.0], "elements": "O O O Si O Si O Si O O O Si Si O Si O Si O O Si O O O Si Si O O O Si Si O Si O Si O Si O Si O Si O O Si O Si O O O O Si O O O O O O O O O O Si O Si O Si O O O O O Si O O O O O Hf O Hf Hf Hf Hf O O O O Hf O O Hf O O Hf O O Hf O O Hf O O O Hf O O O O Hf O Hf Hf O O O Hf O Hf O Hf O Hf O O Hf O O O O O O O O O O Hf Hf O Hf O Hf O O Hf O O O Ho Ho Ho O O O O Ho", "tags": "0001011001011100000101101101110001101010100110110100101011000011010100011111211122112121222222122211211121212212221112121112222121121121221221121111111111", "positions_angstrom": [[5.747, 2.725, 7.708], [1.735, 3.892, 5.74], [0.318, 4.396, 7.886], [6.1, 3.283, 9.19], [6.294, 5.914, 7.568], [3.596, 3.994, 10.703], [2.141, 3.864, 9.92], [0.259, 4.372, 6.259], [9.318, 0.576, 5.478], [3.595, 5.244, 11.699], [5.131, 6.697, 5.473], [9.488, 0.055, 11.548], [1.066, 4.89, 9.263], [9.192, 1.111, 12.753], [8.843, 1.992, 6.138], [10.344, 5.91, 5.856], [7.461, 5.685, 8.67], [9.013, 8.357, 6.118], [1.593, 8.544, 7.842], [6.463, 9.61, 11.046], [6.5, 4.325, 5.518], [5.79, 9.156, 9.627], [0.017, 9.52, 12.3], [5.953, 2.95, 6.119], [1.732, 7.788, 9.252], [6.346, 8.169, 11.835], [3.918, 0.04, 8.705], [10.426, 5.339, 10.352], [10.351, 6.756, 11.175], [4.31, 8.993, 9.006], [9.634, 3.344, 5.648], [9.035, 6.769, 6.32], [1.346, 0.962, 8.51], [2.476, 5.664, 15.708], [5.958, 2.406, 13.116], [6.416, 5.857, 5.939], [0.361, 7.91, 10.1], [2.049, 9.017, 6.36], [6.325, 2.187, 10.358], [10.226, 0.905, 8.541], [7.066, 6.378, 10.084], [4.352, 7.884, 7.811], [3.193, 3.701, 6.468], [1.94, 6.226, 8.933], [7.256, 6.759, 11.665], [0.735, 9.336, 5.502], [3.125, 8.353, 9.995], [1.944, 6.851, 14.766], [9.304, 1.963, 7.707], [5.422, 1.877, 11.711], [8.743, 6.346, 7.893], [9.842, 10.011, 7.814], [8.855, 6.969, 11.797], [4.4, 3.028, 5.555], [8.032, 9.927, 11.076], [3.531, 5.275, 6.949], [4.837, 4.208, 9.629], [3.944, 2.53, 11.391], [7.236, 1.981, 5.803], [2.794, 10.474, 6.467], [9.833, 9.723, 6.214], [7.792, 6.409, 5.365], [9.702, 1.181, 14.303], [8.879, 2.408, 14.954], [3.943, 6.858, 6.575], [9.936, 0.807, 10.153], [7.516, 4.09, 8.988], [0.877, 6.836, 12.398], [2.828, 7.73, 5.762], [3.059, 2.506, 7.59], [2.815, 0.906, 7.82], [5.493, 0.207, 11.755], [0.266, 8.062, 16.872], [5.059, 7.85, 14.403], [9.244, 5.529, 18.117], [0.402, 2.898, 16.786], [0.427, 5.646, 22.205], [3.652, 1.065, 14.639], [0.534, 1.852, 18.434], [7.198, 1.774, 18.544], [2.178, 8.31, 21.1], [7.426, 5.646, 22.205], [2.203, 4.183, 15.112], [0.792, 1.447, 14.424], [7.428, 6.899, 20.621], [7.748, 10.47, 17.819], [9.176, 8.31, 21.103], [2.07, 8.092, 18.892], [7.425, 4.175, 20.817], [5.674, 3.059, 21.107], [0.426, 9.425, 20.817], [9.175, 4.498, 22.632], [7.428, 0.394, 22.211], [7.424, 1.648, 20.629], [3.042, 8.86, 13.01], [0.427, 0.393, 22.211], [5.681, 9.747, 22.632], [2.176, 4.496, 22.635], [1.876, 9.41, 17.296], [2.175, 2.937, 19.038], [7.429, 9.427, 20.814], [5.347, 0.613, 18.339], [7.57, 6.724, 18.474], [8.122, 5.188, 15.546], [5.671, 1.691, 22.584], [5.782, 10.278, 15.556], [2.175, 6.939, 22.573], [0.352, 6.751, 18.409], [5.676, 6.941, 22.575], [3.925, 5.646, 22.203], [8.899, 3.703, 16.445], [3.923, 4.173, 20.815], [9.174, 9.745, 22.635], [9.178, 1.689, 22.584], [9.162, 9.344, 16.902], [9.201, 8.079, 18.936], [1.22, 8.411, 13.553], [2.174, 1.686, 22.586], [3.958, 9.508, 14.792], [5.674, 4.5, 22.629], [3.948, 2.116, 18.396], [5.794, 8.102, 18.947], [4.112, 2.782, 16.578], [2.174, 3.056, 21.11], [0.426, 6.898, 20.62], [3.927, 6.899, 20.62], [2.179, 9.744, 22.63], [3.942, 8.821, 16.939], [9.179, 6.939, 22.577], [7.16, 2.752, 16.836], [1.946, 9.458, 15.316], [0.426, 1.646, 20.628], [4.077, 5.847, 16.014], [0.105, 10.446, 17.9], [9.174, 3.058, 21.109], [2.219, 2.261, 15.527], [3.923, 1.647, 20.628], [5.679, 8.31, 21.101], [9.118, 2.606, 18.834], [3.929, 0.393, 22.21], [3.931, 9.426, 20.817], [7.48, 8.022, 16.786], [5.925, 9.466, 17.391], [0.426, 4.173, 20.818], [9.358, 10.281, 15.176], [2.379, 0.929, 17.436], [5.7, 1.938, 15.142], [4.053, 6.68, 18.131], [4.322, 7.068, 12.461], [6.462, 5.955, 12.813], [1.888, 5.859, 17.314], [5.651, 3.035, 19.059], [6.062, 5.83, 17.648], [6.25, 6.216, 15.293]]}, "structure_after_r2SCAN": {"cell_angstrom": [10.5, 10.5, 28.0], "elements": "O O O Si O Si O Si O O O Si Si O Si O Si O O Si O O O Si Si O O O Si Si O Si O Si O Si O Si O Si O O Si O Si O O O O Si O O O O O O O O O O Si O Si O Si O O O O O Si O O O O O Hf O Hf Hf Hf Hf O O O O Hf O O Hf O O Hf O O Hf O O Hf O O O Hf O O O O Hf O Hf Hf O O O Hf O Hf O Hf O Hf O O Hf O O O O O O O O O O Hf Hf O Hf O Hf O O Hf O O O Ho Ho Ho O O O O Ho", "tags": "0001011001011100000101101101110001101010100110110100101011000011010100011111211122112121222222122211211121212212221112121112222121121121221221121111111111", "positions_angstrom": [[5.747, 2.725, 7.708], [1.735, 3.892, 5.74], [0.318, 4.396, 7.886], [6.097, 3.289, 9.172], [6.294, 5.914, 7.568], [3.579, 3.992, 10.677], [2.12, 3.866, 9.911], [0.259, 4.372, 6.259], [9.318, 0.576, 5.478], [3.59, 5.235, 11.683], [5.131, 6.697, 5.473], [9.376, 0.135, 11.453], [1.045, 4.887, 9.26], [9.01, 1.247, 12.563], [8.843, 1.992, 6.138], [10.344, 5.91, 5.856], [7.461, 5.685, 8.67], [9.013, 8.357, 6.118], [1.593, 8.544, 7.842], [6.423, 9.628, 10.995], [6.5, 4.325, 5.518], [5.76, 9.148, 9.596], [-0.13, 9.601, 12.216], [5.953, 2.95, 6.119], [1.703, 7.781, 9.242], [6.338, 8.199, 11.79], [3.918, 0.04, 8.705], [10.379, 5.334, 10.321], [10.304, 6.759, 11.116], [4.282, 8.992, 8.985], [9.634, 3.344, 5.648], [9.035, 6.769, 6.32], [1.346, 0.962, 8.51], [2.39, 5.846, 15.493], [5.953, 2.518, 12.937], [6.416, 5.857, 5.939], [0.3, 7.916, 10.033], [2.049, 9.017, 6.36], [6.295, 2.122, 10.267], [10.226, 0.905, 8.541], [7.033, 6.389, 10.063], [4.352, 7.884, 7.811], [3.193, 3.701, 6.468], [1.931, 6.221, 8.95], [7.222, 6.778, 11.633], [0.735, 9.336, 5.502], [3.116, 8.322, 9.987], [1.858, 7.09, 14.646], [9.304, 1.963, 7.707], [5.382, 1.873, 11.607], [8.743, 6.346, 7.893], [9.842, 10.011, 7.814], [8.822, 6.974, 11.773], [4.4, 3.028, 5.555], [7.972, 9.968, 10.933], [3.531, 5.275, 6.949], [4.842, 4.215, 9.628], [3.894, 2.493, 11.298], [7.236, 1.981, 5.803], [2.794, 10.474, 6.467], [9.833, 9.723, 6.214], [7.792, 6.409, 5.365], [9.586, 1.427, 14.066], [8.806, 2.7, 14.667], [3.943, 6.858, 6.575], [9.915, 0.877, 10.119], [7.516, 4.09, 8.988], [0.875, 6.882, 12.291], [2.828, 7.73, 5.762], [3.059, 2.506, 7.59], [2.815, 0.906, 7.82], [5.448, 0.204, 11.742], [0.172, 8.304, 16.536], [4.955, 8.004, 14.166], [9.154, 5.788, 17.845], [0.317, 3.151, 16.45], [0.304, 5.924, 21.843], [3.577, 1.288, 14.341], [0.428, 2.104, 18.081], [7.076, 2.041, 18.184], [2.055, 8.588, 20.738], [7.303, 5.924, 21.843], [2.082, 4.42, 14.805], [0.683, 1.676, 14.105], [7.304, 7.176, 20.259], [7.626, 10.723, 17.506], [9.053, 8.587, 20.741], [1.97, 8.359, 18.55], [7.301, 4.452, 20.455], [5.55, 3.337, 20.745], [0.302, 9.703, 20.455], [9.052, 4.776, 22.27], [7.304, 0.672, 21.849], [7.301, 1.926, 20.267], [2.965, 8.951, 12.738], [0.303, 0.671, 21.849], [5.558, 10.025, 22.27], [2.053, 4.774, 22.272], [1.772, 9.665, 16.941], [2.053, 3.202, 18.689], [7.306, 9.705, 20.452], [5.229, 0.899, 17.911], [7.47, 6.965, 18.137], [8.083, 5.51, 15.326], [5.548, 1.968, 22.221], [5.715, 10.481, 15.192], [2.051, 7.216, 22.21], [0.263, 7.004, 18.082], [5.553, 7.219, 22.213], [3.802, 5.924, 21.841], [8.816, 3.975, 16.161], [3.8, 4.451, 20.453], [9.051, 10.023, 22.273], [9.055, 1.966, 22.221], [9.051, 9.573, 16.638], [9.084, 8.356, 18.591], [1.157, 8.53, 13.361], [2.05, 1.964, 22.224], [3.89, 9.718, 14.439], [5.55, 4.778, 22.267], [3.828, 2.39, 18.044], [5.667, 8.373, 18.602], [3.982, 3.056, 16.24], [2.051, 3.334, 20.748], [0.303, 7.176, 20.258], [3.803, 7.177, 20.257], [2.056, 10.022, 22.268], [3.84, 9.07, 16.607], [9.055, 7.217, 22.215], [7.041, 3.04, 16.502], [1.868, 9.73, 14.978], [0.303, 1.924, 20.266], [3.981, 6.027, 15.803], [0.013, 10.688, 17.586], [9.051, 3.336, 20.746], [2.116, 2.489, 15.179], [3.8, 1.925, 20.266], [5.556, 8.588, 20.738], [9.002, 2.876, 18.459], [3.805, 0.671, 21.848], [3.808, 9.704, 20.454], [7.359, 8.256, 16.46], [5.827, 9.712, 17.033], [0.303, 4.451, 20.456], [9.25, 10.563, 14.963], [2.268, 1.183, 17.102], [5.585, 2.139, 14.923], [3.951, 6.987, 17.838], [4.239, 7.152, 12.256], [6.373, 6.002, 12.759], [1.787, 6.039, 17.085], [5.529, 3.295, 18.709], [5.94, 6.06, 17.402], [6.131, 6.386, 15.059]]}, "notes_on_the_results": {"known_limit": "Where our DFT code holds a lanthanide's 4f shell in the core, it uses pslibrary's PAW files with an added f projector. That projector was set by agreement with VASP, so a repeat in VASP isn't wholly independent. "}, "run_times": ["melt and quench of 2 cells with the learned potential PET-MAD, 64 runs (154 atoms): 1,901 to 5,498 s each on 4 vCPUs (AMD EPYC, Intel Xeon).", "r²SCAN relaxation in our DFT code, 128 runs (154 atoms): 103 to 530 s each on 16 vCPUs (AMD EPYC, Intel Xeon).", "HSE06 single point in our DFT code, 4 runs (154 atoms): 610 to 1,066 s each on 16 vCPUs (AMD EPYC, Intel Xeon)."]}